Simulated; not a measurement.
{"formula": "Sr2IrZn7", "space_group": "P-4m2", "property": "relaxed structure and formation energy", "method": {"name": "r²SCAN", "program": "dft", "known_error": "On alloys and other crystals with few anions or none in our tests, it missed measured formation enthalpies by 0.05 eV per atom and volumes by 1.5% on average. Its competing phases and elements may have used any of our builds. Put on one zero, their energies agreed within 0.13 meV per atom in nine of ten, but about one magnetic run in fifty ended in another state."}, "notes": ["The values with spin–orbit coupling rest on a further run, with no atom moved. All the others leave it out.", "The hull is built from a list of measured and predicted phases of these elements, in the same method. Most of those were relaxed by a learned potential and then loosely by DFT, which in a few left the potential's cell as it was.", "In our tests the cohesive energies of 22 transition metals missed by 0.4 eV per atom on average, and a compound carries its elements' errors in proportion.", "The states at the Fermi level are averaged over about 0.1 eV.", "A label such as Zn1 counts that element's sites, in the structure's order.", "The formation energy is relative to fcc Sr (ferromagnetic in r²SCAN, unlike the real metal; the moments lower that metal by about 8 meV per Sr atom), fcc Ir and hcp Zn.", "Our list of phases has no other structure of this formula, so none was compared."], "structure": {"cell": {"a": 4.207, "c": 10.995}, "sites": [["Sr", "2g", 0, 0.5, 0.2449], ["Ir", "1a", 0, 0, 0], ["Zn", "1b", 0.5, 0.5, 0], ["Zn", "1c", 0.5, 0.5, 0.5], ["Zn", "1d", 0, 0, 0.5], ["Zn", "2g", 0, 0.5, 0.6325], ["Zn", "2g", 0, 0.5, 0.8724]], "relaxed_in": "r²SCAN", "before_relaxation": {"source": "a calculated one from the Alexandria database", "space_group": "P-4m2", "cell": {"a": 4.216, "c": 11.331}, "sites": [["Sr", "2g", 0, 0.5, 0.2437], ["Ir", "1a", 0, 0, 0], ["Zn", "1b", 0.5, 0.5, 0], ["Zn", "1c", 0.5, 0.5, 0.5], ["Zn", "1d", 0, 0, 0.5], ["Zn", "2g", 0, 0.5, 0.6378], ["Zn", "2g", 0, 0.5, 0.8715]]}}, "values": {"formation_energy_eV_per_atom": -0.243, "energy_above_hull_meV_per_atom": 75, "cohesive_energy_eV_per_atom": 2.34, "band_gap_eV": 0.0, "states_at_fermi_level_per_eV_per_atom": 0.5, "unenhanced_sommerfeld_coefficient_mJ_per_K2_per_mol_of_atoms": 1.17, "density_g_per_cm3": 7.04, "volume_Å3_per_atom": 19.46, "magnetic_order": "none", "formation_energy_with_spin_orbit_eV_per_atom": -0.239, "band_gap_with_spin_orbit_eV": 0.0, "states_at_fermi_level_with_spin_orbit_per_eV_per_atom": 0.51, "dimensions_of_bonding": 3, "is_polar": false, "nearest_neighbours_Å": {"Ir–Zn": 2.53, "Zn–Zn": 2.53, "Sr–Zn": 3.24}, "neighbours": {"Sr": "14 Zn at 3.24 to 3.51 Å and 2 Ir at 3.42 Å", "Ir": "8 Zn (4 at 2.53 and 4 at 2.98 Å) and 4 Sr at 3.42 Å [distorted cuboctahedron]", "Zn1": "4 Zn at 2.53 Å, 4 Ir at 2.98 Å and 4 Sr at 3.42 Å [distorted cuboctahedron]", "Zn2 and Zn3": "8 Zn (4 at 2.56 and 4 at 2.98 Å) and 4 Sr at 3.51 Å [distorted cuboctahedron]", "Zn4": "5 Zn (4 at 2.56 and 1 at 2.64 Å) and 4 Sr at 3.27 Å", "Zn5": "2 Ir at 2.53 Å, 3 Zn (2 at 2.53 and 1 at 2.64 Å) and 4 Sr at 3.24 Å"}, "lowest_mixture_of_other_formulas": [{"formula": "SrIrZn3", "space_group": "P4/nmm", "share_of_atoms": 0.5, "formation_energy_eV_per_atom": -0.379, "structure_is_from": "OQMD"}, {"formula": "SrZn5", "space_group": "Pnma", "share_of_atoms": 0.4, "formation_energy_eV_per_atom": -0.26, "structure_is_from": "the Materials Project"}, {"formula": "SrZn2", "space_group": "Imma", "share_of_atoms": 0.1, "formation_energy_eV_per_atom": -0.246, "structure_is_from": "the Materials Project"}], "energy_above_that_mixture_meV_per_atom": 75}, "notes_on_the_results": {"notes": ["DFT reaches this structure both by itself and after a learned potential has taken the relaxation's first steps. No distortion of lower symmetry was looked for, except any that an order of spins or orbitals brings, so the crystal may be unstable against one.", "No lower state came from starting with parallel spins."]}, "run_times": {"relaxation_and_ground_state": ["The learned potential PET-MAD, first guess at the structure, which DFT may not use (10 atoms): 11 s on 4 vCPUs (AMD EPYC).", "r²SCAN single point, 6 runs (10 atoms): from 10 s (196 k-points, light settings) to 22 s (432 k-points) on 4 vCPUs (AMD EPYC), summing to 1.7 min.", "r²SCAN relaxation, 2 runs (10 atoms): 17 s (100 k-points, 4 steps) and 34 s (196 k-points, 7 steps) on 4 vCPUs (AMD EPYC).", "r²SCAN relaxation (10 atoms, 432 k-points, 5 steps): 14 s on 16 vCPUs (AMD EPYC).", "r²SCAN single point with band energies (10 atoms, 256 k-points, bands at 115 k-points): 12 s on 16 vCPUs (AMD EPYC).", "r²SCAN single point with density of states (10 atoms, 147 k-points, 1,176-point k-mesh for the density of states): 13 s on 16 vCPUs (AMD EPYC).", "r²SCAN+SOC single point with density of states (10 atoms, 147 k-points, 1,176-point k-mesh for the density of states): 34 s on 16 vCPUs (AMD EPYC).", "Together these used 31 vCPU-minutes."]}}